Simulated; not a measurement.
{"step": "SiClF2* → SiF2* + Cl*", "face": "C54-TiSi₂(111)", "about": "Part of a network of reactions for the thermal atomic layer deposition of TiSi2 on itself. The slab was cut from the crystal at rev-vdW-DF2's lattice (a = 4.805, b = 8.267, c = 8.541 Å), and is 6.9 Å thick, with its lowest 42% of atoms held and Si outermost. In rev-vdW-DF2 it had the lowest surface energy of 26 endings of 9 low-index faces that aren't polar, each in its smallest cell, at chemical potentials midway between those of the film's equilibria with its two neighbouring solids. In rev-vdW-DF2's tests of this slab with Cl, CO and an adatom, a finer k-mesh than the energies' moved an energy of adsorption by up to 0.01 eV (1.1%), a wider cell (where the site was the same) by 0.006 eV (0.5%), and more held layers by 0.04 eV (3.5%), where the percentages are of those energies' mean size. The film is taken to be this form of the crystal, though it may grow in another, or be amorphous.", "method": "Plane-wave PAW DFT in our DFT code. rev-vdW-DF2 made the structures and vibrations, from starts that learned potentials proposed, and r²SCAN+rVV10, optB88-vdW and RPBE are single points on those structures. optB88-vdW is close kin to rev-vdW-DF2, so their agreement shows little, and RPBE has no dispersion, so it binds large fragments too weakly. A star marks what is adsorbed. Each fragment is alone in its cell on a clean face, where a film that grows is crowded and rough. Energies are electronic, with no zero-point energy unless they say so. The slab is Ti24Si48, with its lowest 30 atoms held, in a cell of 1.36 nm² by 22.5 Å, with a dipole correction. Its k-mesh is 2×2 shifted for structures and 3×3 for energies, which are extrapolated from a Gaussian smearing of 0.2 eV. Each energy had a search for lower electronic states. rev-vdW-DF2's also tested for a magnet, and the other methods have spin only where it found one. Wavenumbers are with the slab held still, so by the reduced mass the stretch of a bond to one of its atoms is too low, by up to about half where that atom is much the lighter. Reactants and products are each at their lowest found, and apart, from runs that aren't among those timed here. Atoms count as bonded within 1.22 times the sum of their covalent radii plus 0.1 Å, and hollows of different stacking aren't told apart.", "search": "The learned potential PET-MAD began 18 scans and 40 guesses with the bonds half made, and refined the lowest, which it also tried at 24 other places. Another learned potential climbed from 32 copies of the lowest tops. DFT tried 4 of the lowest paths, and a lower one may exist. Moves between sites and conformers are taken to be faster than the step. One calculator jumped between all these structures, which is the likely cause of any warning on its trajectory's energy.", "known_errors": ["Against 15 barriers of small molecules on Ru, Rh, Ir and NiAl, derived from measurements (three are those of functionals that match molecular beams, one of them RPBE), the mean absolute error was 0.41 eV (46% of the mean size) in rev-vdW-DF2, 0.50 (55%) in r²SCAN+rVV10, 0.35 (39%) in optB88-vdW and 0.16 (18%) in RPBE. On average rev-vdW-DF2 put the 7 from the gas 0.56 eV (77%) too low, the 5 splittings on the surface 0.29 eV (31%) too low and the 3 recombinations 0.28 eV (22%) too high. In rev-vdW-DF2, 29 differences between them of over 0.2 eV (0.87 on average) were 58% off, and 86% had the right sign. So rev-vdW-DF2 missed our pass mark (0.2 eV and 25%, with differences under 50% off and 85% right in sign). RPBE met it. Trends between faces are barely tested. No measured case had a halogen, a precursor or a large ligand, or was on Mo or a silicide.", "A random 162 steps were searched again on PET-MAD alone, about three times as hard and from another seed. In rev-vdW-DF2 its top was over 0.1 eV lower (about 14% of a typical barrier) in 24, and that much higher in 11. Only 10 of the lower ones were converged saddles that lead to the products, and those were at most 0.5 eV lower.", "As a test of the program alone, VASP made r²SCAN+rVV10 single points on the same structures for 1099 steps of smaller fragments without spin. Its barriers differed from our DFT code's by a mean 0.004 eV (0.6% of their mean size), and by at most 0.03."], "outcome": "The top is a saddle that was converged on DFT's forces, with a negative curvature along its mode. DFT relaxations from its two sides gave the structures before and after it. Those could stop at 0.05 eV/Å, so either may be a shelf and no true minimum.", "top_above_the_reactants_eV": {"rev-vdW-DF2": 0.29, "r²SCAN+rVV10": 0.32, "optB88-vdW": 0.32, "RPBE": 0.23, "range": "0.09 eV, 31% of their mean size (0.03 eV without RPBE)"}, "reaction_energy_eV": {"rev-vdW-DF2": 0.2, "r²SCAN+rVV10": 0.24, "optB88-vdW": 0.26, "RPBE": 0.23, "range": "0.06 eV, 26% of their mean size (0.06 eV without RPBE)", "signs": "agree"}, "rates": {"about": "By transition-state theory, at kT/h over the highest in free energy of the top and the two sides, with no tunnelling, diffusion or count of equivalent paths. Where two fragments meet, a constant is per site, and is to be multiplied by both coverages. The adsorbate's atoms vibrate harmonically on a rigid slab, with imaginary modes and those under 50 cm⁻¹ raised to that, which understates the entropy of what is loosely bound.", "°C": [200, 300, 400], "forward": {"rev-vdW-DF2_zero_point_change_to_the_top_eV": -0.02, "rev-vdW-DF2_prefactor_over_the_top_at_300_°C_per_s": "3.8e+12", "log10_rate_constant_per_s": {"rev-vdW-DF2": [9.6, 10.2, 10.5], "r²SCAN+rVV10": [9.3, 9.9, 10.3], "optB88-vdW": [9.3, 9.9, 10.3], "RPBE": [10.2, 10.7, 11.0], "range": [0.9, 0.8, 0.7], "range_without_RPBE": [0.3, 0.3, 0.2]}}, "backward": {"rev-vdW-DF2_zero_point_change_to_the_top_eV": 0.0, "rev-vdW-DF2_prefactor_over_the_top_at_300_°C_per_s": "2.3e+12", "log10_rate_constant_per_s": {"rev-vdW-DF2": [11.4, 11.6, 11.7], "r²SCAN+rVV10": [11.6, 11.7, 11.8], "optB88-vdW": [11.7, 11.8, 11.9], "RPBE": [12.4, 12.4, 12.4], "range": [1.0, 0.8, 0.7], "range_without_RPBE": [0.3, 0.2, 0.2]}}}, "in_rev-vdW-DF2": {"apart": {"SiClF2*": "Si to 1 Si and 1 Ti", "Cl*": "Cl to 1 Si and 1 Ti", "SiF2*": "Si to 2 Si and 1 Ti"}, "along_the_path": {"before": {"eV_against_the_top_on_the_structures_mesh": -0.28, "parting_Si2–Cl4_Å": 2.13, "bonded": "Si to 1 Si and 1 Ti"}, "top": {"eV_against_the_top_on_the_structures_mesh": 0.0, "parting_Si2–Cl4_Å": 3.82, "bonded": "Si to 1 Si and 1 Ti; Cl to 1 Si"}, "after": {"eV_against_the_top_on_the_structures_mesh": -0.02, "parting_Si2–Cl4_Å": 4.33, "bonded": "Si to 2 Si and 1 Ti; Cl to 1 Si and 1 Ti"}}, "at_the_top": {"bonds_to_the_slab_Å": {"Si2–Ti(s)": [2.45], "Si2–Si(s)": [2.58], "Cl4–Si(s)": [2.15]}, "own_bonds_Å": {"F1–Si2": 1.61, "Si2–F3": 1.61}, "bader_charge_e": -0.88, "bader_charges_e": {"F1": -0.86, "Si2": 1.53, "F3": -0.85, "Cl4": -0.71}, "work_function_eV": {"clean": 4.68, "with_it": 5.08}, "d_band_centre_of_the_bonded_atoms_when_clean_eV": 1.13, "largest_move_of_a_slab_atom_Å": 0.13, "wavenumbers_cm-1": "13 37 62 75 83 158 186 252 280 359 814 841", "structure_Å": "F1 0.00 0.00 2.27; Si2 -0.65 1.21 1.42; F3 -1.30 2.09 2.60; Cl4 1.17 4.53 1.95; Ti(s) -0.74 1.77 -0.96; Si(s) -2.46 0.04 -0.01; Si(s) 0.49 3.82 0.04"}}, "doubts": ["Some of these results are doubtful; see the notes after them."], "notes_on_the_results": {"doubts": ["On a rigid slab the saddle has no imaginary mode, so its lowest one is left out of the rates."]}, "run_times": ["a search for a fragment's poses with the learned potential PET-MAD (76 atoms): 406 s on 16 vCPUs (AMD EPYC).", "a search for a step's saddles with the learned potential PET-MAD (76 atoms): 772 s on 16 vCPUs (AMD EPYC).", "rev-vdW-DF2 search for a saddle and its ends in our DFT code, with the learned potential PET-MAD choosing the steps, 2 runs (76 atoms): 523 to 526 s each on 16 vCPUs (AMD EPYC).", "rev-vdW-DF2 relaxation of a slab in our DFT code (72 atoms): 25 s on 16 vCPUs (AMD EPYC).", "rev-vdW-DF2 single point on a slab in our DFT code, with a search for lower electronic states, 3 runs (72 to 76 atoms): 15 to 279 s each on 16 vCPUs (AMD EPYC).", "r²SCAN+rVV10 single point on a slab in our DFT code, with a search for lower electronic states, 2 runs (72 to 76 atoms): 68 to 142 s each on 16 vCPUs (AMD EPYC).", "optB88-vdW single point on a slab in our DFT code, with a search for lower electronic states, 2 runs (72 to 76 atoms): 23 to 49 s each on 16 vCPUs (AMD EPYC).", "RPBE single point on a slab in our DFT code, with a search for lower electronic states, 2 runs (72 to 76 atoms): 31 to 39 s each on 16 vCPUs (AMD EPYC).", "searches for saddles and their ends with a learned potential, and not DFT (76 atoms): 18 s on one shared H100.", "rev-vdW-DF2 force constants of an adsorbate by finite differences in our DFT code (76 atoms): 368 s on 16 vCPUs (AMD EPYC)."]}